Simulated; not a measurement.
{"series": "SiH2Cl*, on the clean faces of conductors", "what_changes": "the face", "about": "These values are gathered from the members' own records, and the series may have further members that aren't given here. A pair of members is compared in the methods that have both. The methods disagree on it if two put it in opposite orders, each by more than any stated margin, and it's otherwise too close to tell if one is within that margin. Signs are counted likewise. A percentage is null where the mean size is within the margin. Agreement between methods doesn't show that they're right.", "quantities": [{"quantity": "the energy of SiH4(g) + HCl(g) → SiH2Cl* + 1.5 H2(g), in eV", "methods_and_checks": ["Plane-wave PAW DFT. rev-vdW-DF2 made the structures and vibrations, from starts that learned potentials proposed, and r²SCAN+rVV10, optB88-vdW and RPBE are single points on those structures. optB88-vdW is close kin to rev-vdW-DF2, so their agreement shows little, and RPBE has no dispersion, so it binds large fragments too weakly. A star marks what is adsorbed. Each fragment is alone in its cell on a clean face, where a film that grows is crowded and rough. Energies are electronic, with no zero-point energy unless they say so. Against 9 binding energies of H, O and small molecules on Ru, Rh and Ir, derived from measurements, the mean absolute error was 0.33 eV (29% of the mean size) in rev-vdW-DF2, 0.49 (43%) in r²SCAN+rVV10, 0.33 (29%) in optB88-vdW and 0.29 (25%) in RPBE. In rev-vdW-DF2, all of them were too strong. RPBE's error is mostly that of NH₃ and two alkanes, which it binds too weakly or not at all. In rev-vdW-DF2, 7 differences between them of over 0.2 eV (0.61 on average) were 25% off, and 100% had the right sign. So rev-vdW-DF2 missed our pass mark (0.2 eV and 25%, with differences under 50% off and 85% right in sign). Trends between faces are barely tested. No measured case had a halogen, a precursor or a large ligand, or was on Mo or a compound."], "members": [{"member": "C49-TiSi₂(021)", "rev-vdW-DF2": -1.74, "r²SCAN+rVV10": -1.84, "optB88-vdW": -1.73, "RPBE": -1.04}, {"member": "C54-TiSi₂(111)", "rev-vdW-DF2": -1.35, "r²SCAN+rVV10": -1.34, "optB88-vdW": -1.35, "RPBE": -0.68}, {"member": "C54-TiSi₂(131)", "rev-vdW-DF2": -2.37, "r²SCAN+rVV10": -2.53, "optB88-vdW": -2.28, "RPBE": -1.66}, {"member": "CoSi(100)", "rev-vdW-DF2": -2.28, "r²SCAN+rVV10": -2.54, "optB88-vdW": -2.12, "RPBE": -1.39}, {"member": "CoSi₂(110)", "rev-vdW-DF2": -1.85, "r²SCAN+rVV10": -2.12, "optB88-vdW": -1.81, "RPBE": -1.19}, {"member": "CoSi₂(111)", "rev-vdW-DF2": -1.74, "r²SCAN+rVV10": -1.89, "optB88-vdW": -1.72, "RPBE": -1.1}, {"member": "CsCl-type RuSi(110)", "rev-vdW-DF2": -2.23, "r²SCAN+rVV10": -2.38, "optB88-vdW": -2.14, "RPBE": -1.51}, {"member": "Cu(111)", "rev-vdW-DF2": -1.37, "r²SCAN+rVV10": -1.7, "optB88-vdW": -1.34, "RPBE": -0.62}, {"member": "HfSi(210)", "rev-vdW-DF2": -2.09, "r²SCAN+rVV10": -2.11, "optB88-vdW": -2.07, "RPBE": -1.25}, {"member": "Ir(111)", "rev-vdW-DF2": -2.39, "r²SCAN+rVV10": -2.68, "optB88-vdW": -2.38, "RPBE": -1.49}, {"member": "IrSi(011)", "rev-vdW-DF2": -2.43, "r²SCAN+rVV10": -2.7, "optB88-vdW": -2.32, "RPBE": -1.65}, {"member": "MnP-type RhSi(011)", "note": "In DFT 1 of its 5 starts didn't stay whole, and the lowest of those became SiH2* + Cl*, so this minimum may be a high and short-lived one, whose energy is no guide to how strongly the face binds it.", "rev-vdW-DF2": -2.17, "r²SCAN+rVV10": -2.31, "optB88-vdW": -2.09, "RPBE": -1.35}, {"member": "Mo(110)", "note": "In DFT 1 of its 3 starts didn't stay whole, and the lowest of those became SiCl* + 2 H*, so this minimum may be a high and short-lived one, whose energy is no guide to how strongly the face binds it.", "rev-vdW-DF2": -2.97, "r²SCAN+rVV10": -3.25, "optB88-vdW": -2.84, "RPBE": -2.33}, {"member": "Mo(111)", "rev-vdW-DF2": -3.64, "r²SCAN+rVV10": -4.04, "optB88-vdW": -3.47, "RPBE": -2.86}, {"member": "Mo(321)", "note": "In DFT 1 of its 4 starts didn't stay whole, and the lowest of those became Cl* + 2 H* + Si*, so this minimum may be a high and short-lived one, whose energy is no guide to how strongly the face binds it.", "rev-vdW-DF2": -3.46, "r²SCAN+rVV10": -3.81, "optB88-vdW": -3.31, "RPBE": -2.7}, {"member": "Mo₃Si(110)", "rev-vdW-DF2": -1.98, "r²SCAN+rVV10": -2.02, "optB88-vdW": -1.93, "RPBE": -1.35}, {"member": "Mo₅Si₃(110)", "note": "In DFT 1 of its 2 starts didn't stay whole, and the lowest of those became SiHCl* + H*, so this minimum may be a high and short-lived one, whose energy is no guide to how strongly the face binds it.", "rev-vdW-DF2": -2.26, "r²SCAN+rVV10": -2.36, "optB88-vdW": -2.24, "RPBE": -1.54}, {"member": "NbSi₂(10-12)", "rev-vdW-DF2": -1.79, "r²SCAN+rVV10": -1.85, "optB88-vdW": -1.6, "RPBE": -1.02}, {"member": "Ni(111)", "rev-vdW-DF2": -2.52, "r²SCAN+rVV10": -2.76, "optB88-vdW": -2.37, "RPBE": -1.68}, {"member": "NiSi(010)", "note": "In DFT 2 of its 5 starts didn't stay whole, and the lowest of those became SiH2* + Cl*, so this minimum may be a high and short-lived one, whose energy is no guide to how strongly the face binds it.", "rev-vdW-DF2": -1.79, "r²SCAN+rVV10": -1.96, "optB88-vdW": -1.75, "RPBE": -1.12}, {"member": "NiSi(111)", "rev-vdW-DF2": -1.77, "r²SCAN+rVV10": -1.88, "optB88-vdW": -1.83, "RPBE": -1.18}, {"member": "NiSi₂(111)", "rev-vdW-DF2": -1.52, "r²SCAN+rVV10": -1.64, "optB88-vdW": -1.58, "RPBE": -0.96}, {"member": "Rh(111)", "note": "In DFT 4 of its 5 starts didn't stay whole, and the lowest of those became SiCl* + 2 H*, so this minimum may be a high and short-lived one, whose energy is no guide to how strongly the face binds it.", "rev-vdW-DF2": -2.27, "r²SCAN+rVV10": -2.53, "optB88-vdW": -2.28, "RPBE": -1.39}, {"member": "Rh(211)", "note": "In DFT 1 of its 3 starts didn't stay whole, and the lowest of those became SiCl* + 2 H*, so this minimum may be a high and short-lived one, whose energy is no guide to how strongly the face binds it.", "rev-vdW-DF2": -3.09, "r²SCAN+rVV10": -3.46, "optB88-vdW": -2.98, "RPBE": -2.26}, {"member": "Ru(0001)", "note": "In DFT 1 of its 3 starts didn't stay whole, and the lowest of those became SiCl* + 2 H*, so this minimum may be a high and short-lived one, whose energy is no guide to how strongly the face binds it.", "rev-vdW-DF2": -3.32, "r²SCAN+rVV10": -3.72, "optB88-vdW": -3.14, "RPBE": -2.55}, {"member": "ScSi(010)", "note": "In DFT 2 of its 6 starts didn't stay whole, and the lowest of those became SiH2* + Cl*, so this minimum may be a high and short-lived one, whose energy is no guide to how strongly the face binds it.", "rev-vdW-DF2": -2.21, "r²SCAN+rVV10": -2.2, "optB88-vdW": -2.28, "RPBE": -1.48}, {"member": "TaSi₂(10-12)", "rev-vdW-DF2": -1.77, "r²SCAN+rVV10": -1.87, "optB88-vdW": -1.58, "RPBE": -0.99}, {"member": "TiSi(210)", "rev-vdW-DF2": -1.96, "r²SCAN+rVV10": -1.95, "optB88-vdW": -1.92, "RPBE": -1.09}, {"member": "Ti₅Si₃(0001)", "note": "It has no spin in r²SCAN+rVV10, which would make the slab a stronger magnet. Its energy includes rev-vdW-DF2's change with spin less the clean slab's, of -0.01 eV. It had the program's warning on its electronic state: unconfirmed state.", "rev-vdW-DF2": -3.14, "r²SCAN+rVV10": -3.28, "optB88-vdW": -3.06, "RPBE": -2.21}, {"member": "W(110)", "note": "In DFT 1 of its 4 starts didn't stay whole, and the lowest of those became SiHCl* + H*, so this minimum may be a high and short-lived one, whose energy is no guide to how strongly the face binds it.", "rev-vdW-DF2": -3.15, "r²SCAN+rVV10": -3.55, "optB88-vdW": -3.0, "RPBE": -2.52}, {"member": "ZrSi₂(021)", "rev-vdW-DF2": -1.93, "r²SCAN+rVV10": -2.04, "optB88-vdW": -1.92, "RPBE": -1.25}, {"member": "hexagonal MoSi₂(10-11)", "note": "It has a pose 0.18 eV lower in rev-vdW-DF2 that counts as broken, though its Si–H distance is only 2.19 Å, so its energy depends on where a bond is taken to end. In DFT 3 of its 5 starts didn't stay whole, and the lowest of those became SiHCl* + H*, so this minimum may be a high and short-lived one, whose energy is no guide to how strongly the face binds it.", "rev-vdW-DF2": -1.59, "r²SCAN+rVV10": -1.61, "optB88-vdW": -1.43, "RPBE": -0.79}, {"member": "tetragonal MoSi₂(110)", "rev-vdW-DF2": -2.0, "r²SCAN+rVV10": -2.04, "optB88-vdW": -1.94, "RPBE": -1.28}, {"member": "tetragonal MoSi₂(112)", "note": "In DFT 1 of its 5 starts didn't stay whole, and the lowest of those became SiHCl* + H*, so this minimum may be a high and short-lived one, whose energy is no guide to how strongly the face binds it.", "rev-vdW-DF2": -1.66, "r²SCAN+rVV10": -1.76, "optB88-vdW": -1.73, "RPBE": -1.16}, {"member": "tetragonal WSi₂(112)", "rev-vdW-DF2": -1.7, "r²SCAN+rVV10": -1.8, "optB88-vdW": -1.76, "RPBE": -1.2}, {"member": "δ-Ni₂Si(100)", "rev-vdW-DF2": -2.7, "r²SCAN+rVV10": -3.06, "optB88-vdW": -2.51, "RPBE": -1.93}], "agreement": {"margin": 0.05, "all methods but RPBE": {"on_each_member's_sign": {"agree": 36, "disagree": 0}, "on_each_pair's_order": {"agree": 553, "disagree": 18, "too_close_to_tell": 59}}, "all methods": {"on_each_member's_sign": {"agree": 36, "disagree": 0}, "on_each_pair's_order": {"agree": 530, "disagree": 35, "too_close_to_tell": 65}}, "r²SCAN+rVV10 against rev-vdW-DF2": {"on_each_member's_sign": {"agree": 36, "disagree": 0}, "on_each_pair's_order": {"agree": 578, "disagree": 6, "too_close_to_tell": 46}, "mean_difference": -0.177, "mean_absolute_difference_as_percent_of_the_mean_size": 8.0, "mean_absolute_difference_in_changes_between_members_as_percent_of_their_mean_size": 21.9}, "optB88-vdW against rev-vdW-DF2": {"on_each_member's_sign": {"agree": 36, "disagree": 0}, "on_each_pair's_order": {"agree": 564, "disagree": 6, "too_close_to_tell": 60}, "mean_difference": 0.0667, "mean_absolute_difference_as_percent_of_the_mean_size": 3.8, "mean_absolute_difference_in_changes_between_members_as_percent_of_their_mean_size": 13.9}, "RPBE against rev-vdW-DF2": {"on_each_member's_sign": {"agree": 36, "disagree": 0}, "on_each_pair's_order": {"agree": 549, "disagree": 17, "too_close_to_tell": 64}, "mean_difference": 0.734, "mean_absolute_difference_as_percent_of_the_mean_size": 33.0, "mean_absolute_difference_in_changes_between_members_as_percent_of_their_mean_size": 18.2}}}]}